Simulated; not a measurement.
{"formula": "Ag2CdSnTe3S", "space_group": "Cm", "property": "refractive index and optical absorption", "method": {"name": "r²SCAN+rVV10 by independent particles, moved to HSE06's gap, without excitons, local fields, phonons or spin–orbit coupling", "program": "dft", "known_error": "In our tests on 54 crystals with direct gaps over 1.2 eV, it missed the refractive index measured below the gap by 3% on average, while Abbe numbers were about a quarter too high, and absorption near the edge was often only half the measured."}, "notes": ["The onsets share the error of HSE06's gap. In our tests on 80 compounds of Cu or Ag, HSE06 missed the measured gap by 0.35 eV on average, and was usually too narrow.", "The remaining notes are on the crystal's structure and ground state.", "The ground state's two gaps alone don't show whether spin–orbit coupling has inverted the bands.", "r²SCAN+rVV10 puts Cu's and Ag's filled d levels too high, so such a compound's gap is typically 0.6 to 1.1 eV too narrow, and can close."], "caution": "Some of these results are doubtful; see the notes after them.", "values": {"refractive_index_at_long_wavelengths": 3.08, "electronic_permittivity": 9.51, "refractive_index_at_589_nm": 3.14, "refractive_index_at_589_nm_by_polarisation": {"along a": 2.82, "along b": 2.98, "perpendicular to the ab plane": 3.59}, "birefringence_at_long_wavelengths": 0.16, "birefringence_at_589_nm": 0.774, "abbe_number": null, "onset_of_direct_absorption_at_1_per_μm_eV": 0.71, "onset_above_band_gap_eV": 0.05, "onset_of_direct_absorption_at_10_per_μm_eV": 1.59, "direct_absorption_at_589_nm_per_μm": 18, "efficiency_of_an_ideal_solar_cell_0.5_μm_thick_by_direct_absorption_percent": 20.5}, "structure": {"cell": {"a": 8.718, "b": 8.917, "c": 7.639, "beta": 124.2}, "sites": [["Ag", "4b", 0, 0.2223, 0], ["Cd", "2a", 0.4844, 0, 0.4593], ["Sn", "2a", 0.0101, 0, 0.4706], ["Te", "2a", 0.6242, 0, 0.2003], ["Te", "4b", 0.12, 0.2478, 0.7318], ["S", "2a", 0.1255, 0, 0.2416]], "relaxed_in": "r²SCAN+rVV10", "starting_structure": "a calculated one from the Open Quantum Materials Database"}, "ground_state": {"method": "r²SCAN+rVV10", "program": "dft", "energy_above_hull_meV_per_atom": 53, "magnetic_order": "none"}, "notes_on_the_results": {"notes": ["Every transition is moved up by 0.40 eV, which makes the least direct gap 0.66 eV, as in HSE06. That is also its band gap.", "The transition across r²SCAN+rVV10's least direct gap, at Γ, is allowed: its Kane energy 2|p|²/m is 1.5 eV, as a mean over polarisations.", "Some polarisation reaches 1 per μm at 0.67 eV, and at 0.92 eV all of them do, a spread of 0.26 eV.", "Up to 8 eV, the mean ε₂, smoothed, has peaks of 5.3 at 2.2 eV and 10 at 4.6 eV.", "Light of 589 nm lies above the direct gap, so the index there is the real part of a complex one, which we haven't tested and which can change fast with the wavelength. The mean index doesn't rise from 656 nm to 486, where it is 3.16 and 2.89, so it has no Abbe number.", "Sunlight (AM1.5G) offers 61.1 mA/cm² above the band gap of 0.66 eV, of which a film 500 nm thick on a mirror, with no reflection at its front, absorbs 57.7. With only the radiative loss of a perfect absorber with that gap, a film's efficiency would be 20.5%. That is as uncertain as the absorption near the edge.", "The shift exceeds the gap that it corrects, so the strength of the absorption near the edge is uncertain. If p, d or f levels of Te form a band edge, spin–orbit coupling mixes them, which can shrink the spread between polarisations.", "Spin–orbit coupling, which is left out, narrows the least direct gap by 0.11 eV, and may move the onsets by as much."]}, "run_times": {"this_property": ["HSE06 single point with band energies, 2 runs (8 atoms, 75 k-points): 1.8 min (bands at 5 k-points) and 2.2 min (bands at 3 k-points) on 16 vCPUs (AMD EPYC).", "HSE06 single point (8 atoms, 75 k-points): 69 s on 16 vCPUs (AMD EPYC).", "r²SCAN+rVV10 single point with independent-particle optics, 2 runs (8 atoms, 128 k-points): 40 s (1 k-point for the optics, 12 empty bands) and 11 min (44 empty bands) on 4 vCPUs (AMD EPYC).", "Together these used 2.1 vCPU-hours."]}}